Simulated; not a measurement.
{"formula": "Sc3CuGa2", "space_group": "P-3m1", "property": "electric field gradients and quadrupole couplings", "method": {"name": "r²SCAN", "program": "dft", "known_error": "In our tests on 74 crystals, 83 quadrupole couplings of various elements lay typically 10% from the measured ones, and within 25% four times in five, though small ones can be far off."}, "notes": ["The gradients are for atoms at rest. Vzz is the tensor's principal value of largest size. A coupling is the size of eQVzz/h, for the isotope's tabulated quadrupole moment Q (Stone, IAEA, INDC(NDS)-0833, 2021). A site's number counts its element's sites in the structure's order."], "caution": "Some of these results are doubtful; see the notes after them.", "structure": {"cell": {"a": 4.679, "c": 11.483}, "sites": [["Sc", "2c", 0, 0, 0.2465], ["Sc", "2d", "1/3", "2/3", 0.0811], ["Sc", "2d", "1/3", "2/3", 0.5849], ["Cu", "2d", "1/3", "2/3", 0.8262], ["Ga", "1a", 0, 0, 0], ["Ga", "1b", 0, 0, 0.5], ["Ga", "2d", "1/3", "2/3", 0.3256]], "relaxed_in": "r²SCAN", "starting_structure": "a calculated one from the Alexandria database"}, "values": {"sites": {"Sc1": {"Vzz_1e21_V_per_m2": 0.63, "asymmetry": 0.0, "isotope": "45Sc", "quadrupole_coupling_size_MHz": 3.35, "highest_NQR_line_MHz": 0.718}, "Sc2": {"Vzz_1e21_V_per_m2": 0.25, "asymmetry": 0.0, "isotope": "45Sc", "quadrupole_coupling_size_MHz": 1.33, "highest_NQR_line_MHz": 0.286}, "Sc3": {"Vzz_1e21_V_per_m2": -0.61, "asymmetry": 0.0, "isotope": "45Sc", "quadrupole_coupling_size_MHz": 3.25, "highest_NQR_line_MHz": 0.697}, "Cu": {"Vzz_1e21_V_per_m2": 0.27, "asymmetry": 0.0, "Vzz_axis": "along c (towards a neighbouring Sc)", "isotope": "63Cu", "quadrupole_coupling_size_MHz": 1.44, "highest_NQR_line_MHz": 0.718}, "Ga1": {"Vzz_1e21_V_per_m2": 0.38, "asymmetry": 0.0, "isotope": "69Ga", "quadrupole_coupling_size_MHz": 1.59, "highest_NQR_line_MHz": 0.793}, "Ga2": {"Vzz_1e21_V_per_m2": -0.39, "asymmetry": 0.0, "isotope": "69Ga", "quadrupole_coupling_size_MHz": 1.63, "highest_NQR_line_MHz": 0.815}, "Ga3": {"Vzz_1e21_V_per_m2": 0.94, "asymmetry": 0.0, "isotope": "69Ga", "quadrupole_coupling_size_MHz": 3.9, "highest_NQR_line_MHz": 1.95}}}, "ground_state": {"method": "r²SCAN", "program": "dft", "energy_above_hull_meV_per_atom": 32, "magnetic_order": "none"}, "notes_on_the_results": {"notes": ["At Cu, a coarser mesh of k-points changes the gradient by 10%.", "By Löwdin's projections, Cu's d orbitals hold 9.70 electrons, and dxy + dx²−y² − (dxz + dyz)/2 − dz² is 0.00, with z along the axis of Vzz. These counts move charge from anions to cations, so they compare only between sites with like neighbours, and to about 0.03 electron. A positive imbalance makes Vzz more positive, but uneven p orbitals, which aren't counted, often outweigh it.", "At Sc1, Sc2, Sc3, Ga1, Ga2 and Ga3, a coarser mesh of k-points may change the gradient by up to a quarter, or by 0.04 × 10²¹ V/m² where it is small."]}, "run_times": {"this_property": ["r²SCAN single point with electric field gradients (12 atoms, 1,125 k-points): 16 s on 16 vCPUs (AMD EPYC).", "r²SCAN single point with electric field gradients (12 atoms, 540 k-points): 26 s on 4 vCPUs (AMD EPYC).", "r²SCAN single point (12 atoms, 540 k-points): 37 s on 4 vCPUs (AMD EPYC).", "Together these used 8.5 vCPU-minutes."]}}